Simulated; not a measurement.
{"formula": "ZrNbTc2", "space_group": "P4/mmm", "property": "optical response and colour of a metal", "method": {"name": "r²SCAN", "program": "dft", "known_error": "In our tests on 21 metals, its reflectance near 633 nm missed the measured one by 4 percentage points in the median, but by 19 to 28 in copper, TiN and AuAl₂, and in an earlier test by 38 in VN."}, "notes": ["The spectrum is that of independent particles, without local fields or spin–orbit coupling. The free electrons' damping isn't calculated, but taken as 0.1 eV. The transitions between bands are smeared by 0.1 eV, and their lifetimes, which would smooth peaks and dips, are left out.", "A reflectance is a flat surface's at normal incidence, and the colour is that of its mirror reflection in daylight. They and ε are means over polarisations. The film is free-standing and has that mean ε, and the sunlight is AM1.5G. The sphere is far smaller than the wavelength, and a value for a range is a mean over photon energy.", "The lowest plasmon is taken as the first energy at which ε₁ rises through zero with an ε₂ under 2, or under 5 if that zero is sharp. The strongest peak of energy loss can lie far higher. Over 8 eV ε₁ often grazes zero, so the plasmon can be many eV wide, and another zero could have counted. Its energy hasn't been tested against measurement."], "values": {"unscreened_plasma_energy_of_free_electrons_eV": 6.69, "least_unscreened_plasma_energy_over_polarisations_eV": 6.54, "polarisation_of_plasmon_and_onset": "none, as they are those of the mean ε", "lowest_plasmon_eV": 11.68, "interband_onset_eV": null, "reflectance_percent": {"450 nm": 59, "550 nm": 58, "633 nm": 55, "650 nm": 54}, "permittivity_at_633_nm": {"ε1": 17, "ε2": 29}, "interband_ε2": {"0.5 eV": 10, "0.75 eV": 18, "1 eV": 25, "1.25 eV": 12, "1.5 eV": 14, "2 eV": 28, "3 eV": 31, "5 eV": 17}, "colour_CIELAB": {"L*": 80, "a*": -3, "b*": -2, "C*": 3}, "sunlight_absorbed_by_an_opaque_piece_percent": 40, "daylight_through_a_10_nm_film_percent": 12, "width_of_hyperbolic_range_eV": 0.0, "absorption_of_a_small_sphere_in_water_um2_per_um3": {"400 to 700 nm": 7.1, "700 to 1350 nm": 5.5}, "mean_interband_ε2_from_800_to_2500_nm": 16}, "structure": {"cell": {"a": 3.217, "c": 6.483}, "sites": [["Zr", "1a", 0, 0, 0], ["Nb", "1b", 0, 0, 0.5], ["Tc", "2h", 0.5, 0.5, 0.261]], "relaxed_in": "r²SCAN", "starting_structure": "a calculated one from the Open Quantum Materials Database"}, "ground_state": {"method": "r²SCAN", "program": "dft", "energy_above_hull_meV_per_atom": 0, "magnetic_order": "none"}, "notes_on_the_results": {"notes": ["The free electrons' plasma energy is 6.69 eV (6.8 across c and 6.5 along c). The mean ε₁ first rises through zero at 1.30 eV, but with an ε₂ of 14 that is too damped to count as a plasmon. The lowest zero that is sharp, or has little loss, is the plasmon at 11.68 eV.", "Up to 8 eV, the mean ε₂ of the transitions between bands has local peaks of 25 at 0.9 eV and 36 at 2.4 eV. It is already over 1 at 0.3 eV, the lowest energy that is looked at, so no onset is given. A clear window, in which it stays under 1 just above the plasmon, is looked for only where the plasmon lies under 5 eV.", "Between 0.5 and 5 eV, a small sphere of it in water absorbs with its most prominent peak at 1.28 eV, where its cross-section for each volume is 9.8 μm² per μm³ and ε is −1.9 + 14i for the polarisation that absorbs most. By 5 eV that cross-section has risen further, to 30. The sphere's plasmon needs ε₁ near −3.5 and a small ε₂.", "From 2.88 eV to 3.05 eV, ε₁ is negative for one polarisation and positive for another. But to count as hyperbolic it has to be larger in size than ε₂ in both, and no such range is 0.05 eV wide. Within that stretch it comes nearest at 2.93 eV, where ε is 2.5 + 32i across c and −2.9 + 35i along c."]}, "run_times": {"this_property": ["r²SCAN single point with independent-particle optics (4 atoms, 968 k-points, 484-point k-mesh for the optics, 70 bands, k·p interpolation between the k-points): 22 s on 4 vCPUs (AMD EPYC)."]}}